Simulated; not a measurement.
{"formula": "RbBH4", "space_group": "F-43m", "property": "the thermal expansion, the Grüneisen parameter, and the volume and bulk modulus when warm", "method": {"name": "quasi-harmonic phonons, starting from the crystal as relaxed in r²SCAN", "program": "The DFT code; the learned potential PET-OMAD; the learned potential PET-MAD; the learned potential PET-OMat", "settings": {"functional": "r2SCAN", "axes": false}, "run_in": "r²SCAN", "by_quantity": ["bulk modulus: r²SCAN, Reuss's bound at 300 K", "Grüneisen parameter, linear thermal expansion: r²SCAN, quasi-harmonic to first order, at 300 K", "heat capacity: r²SCAN, quasi-harmonic to first order, at constant pressure, with the electrons' part, if any, at 300 K"], "in_general": "Phonons at a few wavevectors are calculated with the crystal pulled and pushed, after relaxing it in the chosen functional. Grüneisen's relation gives the expansion, at the volume of 0 K. Further anharmonicity and magnetic disorder are left out. For 50 simple crystals at 300 K, PBEsol and r²SCAN were typically 5–10% off measurement, and one time in ten a quarter off (Adachi, 2009; Corruccini and Gniewek, 1961; others). The DFT code gives the forces and stresses. Our own scripts take the compliance and the phonons by finite differences, and sum over the modes. Learned potentials, on structures that they relaxed, usually guide the choice of wavevectors and swelling.", "caveats": ["Learned potentials only chose its wavevectors and screened its stability.", "Here the full approximation takes each frequency as a straight line in the strain. In our test on seven cubic crystals, a fifth to a third of its rise over the first-order value came from that simplification.", "This first-order formula was chosen here over the full quasi-harmonic one because it matched measured expansions better, and this crystal may have been among those compared.", "At room temperature it is cubic, with its BH₄ ions oriented at random. This is an ordered cubic model, in which they all have the same orientation."]}, "caution": "Some of these results are doubtful; see the notes after them.", "structure": {"cell": {"a": 6.932}, "sites": [["Rb", "4a", 0, 0, 0], ["B", "4b", 0.5, 0.5, 0.5], ["H", "16e", 0.398, 0.398, 0.398]], "relaxed_in": "r²SCAN", "starting_structure": "a calculated one from the Materials Project"}, "values": {"mean_linear_thermal_expansion_at_300_K_by_r²SCAN_in_10⁻⁶/K": 70.1, "mean_linear_thermal_expansion_from_300_to_1000_K_by_r²SCAN_in_10⁻⁶/K": null, "mean_Grüneisen_parameter_at_300_K_by_r²SCAN": 1.75, "thermal_pressure_coefficient_at_300_K_by_r²SCAN_in_MPa/K": 2.48, "Reuss_bulk_modulus_at_300_K_by_r²SCAN_in_GPa": "9.6 (and 14.1 at 0 K without vibrations)", "heat_capacity_at_constant_pressure_at_300_K_by_r²SCAN_in_J/(K·mol_of_atoms)": 13.8, "volume_at_300_K_with_vibrations_by_r²SCAN_in_Å³_per_atom": "15.14 (and 13.88 without them)", "mean_linear_thermal_expansion_at_300_K_in_the_full_quasi-harmonic_approximation_by_r²SCAN_in_10⁻⁶/K": null, "share_of_the_positive_part_of_the_expansion_at_300_K_that_modes_with_a_negative_Grüneisen_parameter_cancel_by_r²SCAN_in_%": 0}, "notes_on_the_results": {"notes": ["Thermal expansion, quasi-harmonic to first order, in the DFT code with r²SCAN. The phonons are frozen waves at one special wavevector, in a supercell of 24 atoms, with the crystal pulled and pushed by up to 0.8%. The wavevectors were chosen by the learned potentials PET-OMAD and PET-MAD, which give 93.5 and 66.2 × 10⁻⁶/K for the mean coefficient, on structures that the potentials relaxed and DFT didn't. In our tests such a set typically missed a denser one's mean coefficient by 1%, and one time in ten by 4%.", "At 300 K the mean linear coefficient is 70.1 × 10⁻⁶/K. The mean coefficient is 43.0 at 100 K and 63.4 at 200 K. By 400 K its mean length has changed by over 1.7%, beyond which this first-order theory isn't trusted. At face value, and if the crystal stays solid, it gives 73.1 at 400 K, 74.9 at 500 K, 76.9 at 700 K, 78.5 at 1000 K, 79.2 at 1300 K and an average of 75.9 from 300 to 1000 K, which isn't counted as a result. The modes and the stiffness are kept as at 0 K, so a real crystal's coefficient usually rises further when hot.", "At 300 K the coefficient is the mean Grüneisen parameter, 1.75, times the heat capacity, 1.42 J/(K cm³), over three times the bulk modulus, 11.8 GPa by Reuss's bound, all at the volume that zero-point motion gives at 0 K. The first two multiply to the thermal pressure coefficient, by which the pressure rises at fixed volume: 2.48 MPa/K. The full quasi-harmonic approximation, which lets the crystal soften as it swells, gives 130 × 10⁻⁶/K, which differs by over 15%, and so isn't counted as a result. In our test on alkali halides it was, in PBEsol, 30 to 60% above measurement, and in r²SCAN 10 to 25%, while the first-order value was within 10% in both. Here the full approximation takes each frequency as a straight line in the strain. In our test on seven cubic crystals, a fifth to a third of its rise over the first-order value came from that simplification.", "The lowest third of the modes, at 117 cm⁻¹ on average and with 50% of their kinetic energy on Rb, have a Grüneisen parameter of 1.76, and add 45.8 × 10⁻⁶/K to the mean coefficient. For the middle third (709 cm⁻¹, 92% on H) those are 1.84 and 24.2, and for the highest (1988 cm⁻¹, 95% on H) 0.12 and 0.1. In our test, a finer set of wavevectors typically moved such a parameter by under 0.1, but by up to 0.4, and a frequency by up to 6%. No mode at these wavevectors has a negative Grüneisen parameter.", "Zero-point motion changes the static crystal's volume by +4.52%, and warming to 300 K by a further +4.38%, which makes 15.14 Å³ per atom. That takes the bulk modulus from the static crystal's 14.1 GPa to 9.6. The heat capacity at 300 K is 12.4 J/(K·mol of atoms) at constant volume, and 13.8 at constant pressure.", "The calculated modes' frequencies follow, in cm⁻¹ at the volume of 0 K, with each one's Grüneisen parameter under an even pressure in brackets. At q = (3/4, 1/4, 1/4): 53 (1.51), 61 (1.62), 77 (1.31), 156 (2.36), 164 (2.15), 191 (1.61), 295 (2.15), 304 (2.10), 308 (2.09), 2 × 1114 (0.16), 1121 (0.16), 1247 (0.12), 1248 (0.12), 2335 (0.07), 2356 (0.10), 2358 (0.10), 2382 (0.10). Here q is in the reciprocal axes of the conventional cell.", "In DFT the crystal is stable at the wavevectors that were calculated, near the volume that zero-point motion gives it, and hasn't been tested elsewhere. It is stable throughout the zone in the learned potentials PET-OMAD, PET-MAD and PET-OMat, on structures that the potentials relaxed and DFT didn't. Left out are defects, melting and other changes of phase, and any anharmonicity beyond the modes' shift with strain."], "on_the_method": {"caveats": ["The wavevectors were chosen by the learned potentials PET-OMAD and PET-MAD, which give 93.5 and 66.2 × 10⁻⁶/K for the mean coefficient, on structures that the potentials relaxed and DFT didn't. In our tests such a set typically missed a denser one's mean coefficient by 1%, and one time in ten by 4%.", "The full quasi-harmonic approximation, which lets the crystal soften as it swells and here, as a simplification, takes each frequency as a straight line in the strain, gives 130 × 10⁻⁶/K, which differs by over 15%, and so isn't counted as a result. In our test on alkali halides it was, in PBEsol, 30 to 60% above measurement, and in r²SCAN 10 to 25%, while the first-order value was within 10% in both.", "For the middle third (709 cm⁻¹, 92% on H) those are 1.84 and 24.2, and for the highest (1988 cm⁻¹, 95% on H) 0.12 and 0.1. In our test, a finer set of wavevectors typically moved such a parameter by under 0.1, but by up to 0.4, and a frequency by up to 6%."]}}, "run_times": {"this_calculation": ["The learned potential PET-OMAD, relaxation, and quasi-harmonic phonons in supercells (6-atom unit cell): 56 s on 4 vCPUs (AMD EPYC).", "The learned potential PET-MAD, relaxation, and quasi-harmonic phonons in supercells (6-atom unit cell): 63 s on 4 vCPUs (AMD EPYC).", "The learned potential PET-OMat, relaxation, and quasi-harmonic phonons in supercells (6-atom unit cell): 52 s on 4 vCPUs (AMD EPYC).", "r²SCAN single point, 19 runs: from 4 s (6 atoms, 7×7×7 k-mesh) to 36 s (24 atoms, 36 k-points) on 4 vCPUs (Intel Xeon), summing to 5.6 min.", "r²SCAN single point, 11 runs (24 atoms, 36 k-points): 5 to 10 s each on 16 vCPUs, summing to 76 s.", "Together these used 54 vCPU-minutes."]}}